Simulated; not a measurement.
{"formula": "Cr2GeVTe6", "space_group": "R3", "property": "plasma frequency and Fermi velocity", "method": {"name": "r²SCAN+rVV10", "program": "The DFT code and BoltzTraP2 26.3.1", "known_error": "In our tests on 28 metals, its plasma frequencies missed the measured ones by 13% in the median and were mostly too high, most of all in the magnets Fe and FeSn, at 1.7 and 2.6 times the measured."}, "notes": ["BoltzTraP2 interpolated the bands from 172 irreducible k-points. The sums over the Fermi surface are at 300 K, without spin–orbit coupling. The plasma frequency is Drude's, unscreened. All electrons are taken to have one mean free path λ, which isn't calculated. Correlations that make electrons heavier are left out.", "These are the figures of the magnetic order that is given, and can change much with that order.", "The remaining notes are on the crystal's structure and ground state.", "r²SCAN+rVV10 can give a metal moments that are too large, or that the real one lacks, and can choose the wrong order."], "structure": {"cell": {"a": 7.007, "c": 18.335}, "sites": [["Cr", "3a", 0, 0, 0], ["Cr", "3a", 0, 0, 0.4986], ["Ge", "3a", 0, 0, 0.1895], ["V", "3a", 0, 0, 0.6845], ["Te", "9b", 0.0042, 0.6829, 0.0903], ["Te", "9b", 0.017, 0.367, 0.2601]], "relaxed_in": "r²SCAN+rVV10", "starting_structure": "a calculated one from the Alexandria database"}, "values": {"plasma_frequency_eV": 1.47, "rms_fermi_velocity_1e5_m_per_s": 2.39, "resistivity_times_mean_free_path_1e-16_ohm_m2": 63.5, "lowest_plasma_frequency_eV": 1.37, "highest_plasma_frequency_eV": 1.64, "resistivity_times_mean_free_path_along_best_axis_1e-16_ohm_m2": 50.5, "resistivity_times_mean_free_path_along_worst_axis_1e-16_ohm_m2": 72.9, "spin_polarisation_of_current_percent": -22}, "ground_state": {"method": "r²SCAN+rVV10", "program": "dft", "energy_above_hull_meV_per_atom": 109, "magnetic_order": "ferromagnetic"}, "notes_on_the_results": {"notes": ["The plasma frequency is 1.37 eV in the ab plane and 1.64 along c, with a root mean square of 1.47.", "The resistivity times λ is 72.9 × 10⁻¹⁶ Ω m² in the ab plane and 50.5 along c, with a harmonic mean of 63.5.", "The mean plasma frequency is 0.92 eV for the majority spin and 1.15 eV for the minority spin, which add in squares. In these sums the two spins have 0.30 and 0.07 states per eV and atom, with root-mean-square velocities of 1.67 and 4.18 × 10⁵ m/s. With one relaxation time, the current's spin polarisation is 22%, in favour of the minority spin."]}, "run_times": {"this_property": ["r²SCAN+rVV10 single point with band energies, 3 runs (10 atoms, 7×7×7 k-mesh, spin-polarised): from 37 s (bands at 56 k-points) to 86 s (bands at 320 k-points) on 16 vCPUs (AMD EPYC), summing to 3.1 min.", "BoltzTraP2, band interpolation and Boltzmann transport, 2 runs (10 atoms): 3 s (9 bands, 56 irreducible k-points) and 3 s (10 bands, 172 irreducible k-points) on 4 vCPUs (Intel Xeon).", "Together these used 50 vCPU-minutes."]}}